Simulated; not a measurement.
{"material": "amorphous Al₀.₈P₀.₂O₁.₇ on GaN", "family": "amorphous insulators on GaN and silicon carbide", "design": {"channel": "GaN", "host": "Al", "guest": "P", "share": 0.2, "nitrogen": 0}, "what": "one periodic stack of amorphous Al₀.₈P₀.₂O₁.₇ and GaN(0001), with two interfaces", "formula": "Al37Ga120H18N120O87P9", "method": "Quenched from the melt with the learned potential PET-MAD, and partly relaxed in r²SCAN with the channel's inner planes held. The barriers use this stack's line-up, HSE06 edges for the channel, and dielectric-dependent PBE0 edges for the vibrating glass. The channel is two mirrored halves, whose backs are capped with hydrogen and face each other across a gap.", "check_against_measurements": {"summary": "Barriers for holes were compared with 18 photoemission values from three groups, mostly of simple oxides on GaN. A change of insulator within one group's values was 0.63 eV off, against 1.03 eV for predicting no change, but among the metal oxides alone it was hardly better than predicting no change. Barriers for electrons failed the same check (1.6 eV off, no better than no change), and oxynitrides, the interface's own dipole and the other properties are unchecked.", "properties": {"barrier for holes": {"bar": "missed, with an error in a change of 0.63 eV, where 0.5 was allowed and predicting no change gives 1.03", "least_change_taken_as_resolved": "0.65 eV"}}, "failed": {"barrier for electrons": "an error in a change of 1.63 eV, against a bar of 0.50 and 1.60 for predicting no change"}}, "known_limit": "Against 12 measured cases on GaN and SiC, ten of this method's conduction edges were within about 0.8 eV, as often high as low. MgO's was about 3 eV too low, and that of an oxide of Al and Ti 1.5 eV too high. So a change in the barrier for electrons between insulators was no better than predicting none.", "caveats": ["By our own rule, a cell is partly crystallised if its cations' strongest Bragg peak is over half a perfect crystal's. Glassy ones have 0.15 to 0.4 of it, and some lie between.", "The hybrid's gaps of these glasses can miss those of real films by about 2 eV either way. Silica's is 9.9 eV against a measured 8.9 (Afanas'ev and Stesmans, 2000), and MgO's barriers on GaN are 2.3 eV for holes and 0.1 for electrons, against a measured 1.2 and 2.8 (Supardan and colleagues, 2019)."], "against_photoemission": "This very pair wasn't compared. In the check's Al₂O₃ on GaN, the insulator's conduction edge over the channel's valence edge is 0.13 eV above the median of 3 series of measurements (whose values span 0.8 eV), and the barrier for holes is within 0.1 eV of the median of 2 series of measurements (whose values span 0.8 eV). This design may miss by another amount.", "quench_ps": 14.4, "partly_crystallised": false, "strongest_bragg_peak_of_the_cations": 0.226, "barriers_ev": {"electrons": 3.678, "holes": 1.281}, "r2scan_gap_at_one_k_point_ev": 1.166, "largest_force_left_ev_angstrom": 0.111, "structure_from_learned_potential": {"lattice_angstrom": [[9.567, 5.524, 0.0], [-9.567, 5.524, 0.0], [0.0, 0.0, 46.083]], "sites_fractional": [["Ga", 0.9938, 0.4962, 0.608], ["Ga", 0.1663, 0.8349, 0.6061], ["Ga", 0.9936, 0.9936, 0.6076], ["Ga", 0.1529, 0.3333, 0.6121], ["Ga", 0.3421, 0.6648, 0.61], ["Ga", 0.3318, 0.1669, 0.6048], ["Ga", 0.4902, 0.4985, 0.608], ["Ga", 0.6615, 0.8375, 0.6071], ["Ga", 0.4985, 0.9944, 0.6121], ["Ga", 0.6633, 0.3317, 0.6067], ["Ga", 0.8315, 0.6652, 0.6082], ["Ga", 0.8376, 0.1572, 0.6116], ["N", 0.1689, 0.6653, 0.5974], ["N", 0.336, 0.002, 0.5943], ["N", 0.1625, 0.1671, 0.5971], ["N", 0.3247, 0.4924, 0.5942], ["N", 0.4978, 0.8355, 0.5941], ["N", 0.498, 0.3344, 0.5934], ["N", 0.6627, 0.6667, 0.5973], ["N", 0.8306, 0.9949, 0.5934], ["N", 0.6661, 0.1643, 0.5974], ["N", 0.8284, 0.4993, 0.5942], ["N", 0.9962, 0.8286, 0.5932], ["N", 0.9928, 0.3319, 0.5941], ["Ga", 0.1675, 0.6657, 0.5533], ["Ga", 0.3349, 0.0002, 0.552], ["Ga", 0.1655, 0.1679, 0.553], ["Ga", 0.3314, 0.4985, 0.5526], ["Ga", 0.4993, 0.834, 0.5522], ["Ga", 0.5003, 0.3339, 0.5515], ["Ga", 0.6663, 0.6668, 0.5528], ["Ga", 0.833, 0.0003, 0.5518], ["Ga", 0.6669, 0.1653, 0.5538], ["Ga", 0.8331, 0.4999, 0.552], ["Ga", 0.9993, 0.8329, 0.5516], ["Ga", 0.9992, 0.3326, 0.5526], ["N", 0.0, 0.5, 0.5386], ["N", 0.1667, 0.8333, 0.5386], ["N", 0.0, 0.0, 0.5386], ["N", 0.1667, 0.3333, 0.5386], ["N", 0.3333, 0.6667, 0.5386], ["N", 0.3333, 0.1667, 0.5386], ["N", 0.5, 0.5, 0.5386], ["N", 0.6667, 0.8333, 0.5386], ["N", 0.5, 0.0, 0.5386], ["N", 0.6667, 0.3333, 0.5386], ["N", 0.8333, 0.6667, 0.5386], ["N", 0.8333, 0.1667, 0.5386], ["Ga", 0.0, 0.5, 0.4961], ["Ga", 0.1667, 0.8333, 0.4961], ["Ga", 0.0, 0.0, 0.4961], ["Ga", 0.1667, 0.3333, 0.4961], ["Ga", 0.3333, 0.6667, 0.4961], ["Ga", 0.3333, 0.1667, 0.4961], ["Ga", 0.5, 0.5, 0.4961], ["Ga", 0.6667, 0.8333, 0.4961], ["Ga", 0.5, 0.0, 0.4961], ["Ga", 0.6667, 0.3333, 0.4961], ["Ga", 0.8333, 0.6667, 0.4961], ["Ga", 0.8333, 0.1667, 0.4961], ["N", 0.1667, 0.6667, 0.4822], ["N", 0.3333, 1.0, 0.4822], ["N", 0.1667, 0.1667, 0.4822], ["N", 0.3333, 0.5, 0.4822], ["N", 0.5, 0.8333, 0.4822], ["N", 0.5, 0.3333, 0.4822], ["N", 0.6667, 0.6667, 0.4822], ["N", 0.8333, 1.0, 0.4822], ["N", 0.6667, 0.1667, 0.4822], ["N", 0.8333, 0.5, 0.4822], ["N", 0.0, 0.8333, 0.4822], ["N", 1.0, 0.3333, 0.4822], ["Ga", 0.1667, 0.6667, 0.4398], ["Ga", 0.3333, 1.0, 0.4398], ["Ga", 0.1667, 0.1667, 0.4398], ["Ga", 0.3333, 0.5, 0.4398], ["Ga", 0.5, 0.8333, 0.4398], ["Ga", 0.5, 0.3333, 0.4398], ["Ga", 0.6667, 0.6667, 0.4398], ["Ga", 0.8333, 1.0, 0.4398], ["Ga", 0.6667, 0.1667, 0.4398], ["Ga", 0.8333, 0.5, 0.4398], ["Ga", 0.0, 0.8333, 0.4398], ["Ga", 1.0, 0.3333, 0.4398], ["N", 0.0, 0.5, 0.4259], ["N", 0.1667, 0.8333, 0.4259], ["N", 0.0, 0.0, 0.4259], ["N", 0.1667, 0.3333, 0.4259], ["N", 0.3333, 0.6667, 0.4259], ["N", 0.3333, 0.1667, 0.4259], ["N", 0.5, 0.5, 0.4259], ["N", 0.6667, 0.8333, 0.4259], ["N", 0.5, 0.0, 0.4259], ["N", 0.6667, 0.3333, 0.4259], ["N", 0.8333, 0.6667, 0.4259], ["N", 0.8333, 0.1667, 0.4259], ["Ga", 0.0, 0.5, 0.3834], ["Ga", 0.1667, 0.8333, 0.3834], ["Ga", 0.0, 0.0, 0.3834], ["Ga", 0.1667, 0.3333, 0.3834], ["Ga", 0.3333, 0.6667, 0.3834], ["Ga", 0.3333, 0.1667, 0.3834], ["Ga", 0.5, 0.5, 0.3834], ["Ga", 0.6667, 0.8333, 0.3834], ["Ga", 0.5, 0.0, 0.3834], ["Ga", 0.6667, 0.3333, 0.3834], ["Ga", 0.8333, 0.6667, 0.3834], ["Ga", 0.8333, 0.1667, 0.3834], ["N", 0.1667, 0.6667, 0.3695], ["N", 0.3333, 1.0, 0.3695], ["N", 0.1667, 0.1667, 0.3695], ["N", 0.3333, 0.5, 0.3695], ["N", 0.5, 0.8333, 0.3695], ["N", 0.5, 0.3333, 0.3695], ["N", 0.6667, 0.6667, 0.3695], ["N", 0.8333, 1.0, 0.3695], ["N", 0.6667, 0.1667, 0.3695], ["N", 0.8333, 0.5, 0.3695], ["N", 0.0, 0.8333, 0.3695], ["N", 1.0, 0.3333, 0.3695], ["H", 0.3333, 1.0, 0.3474], ["H", 0.1667, 0.1667, 0.3474], ["H", 0.3333, 0.5, 0.3474], ["H", 0.5, 0.8333, 0.3474], ["H", 0.6667, 0.6667, 0.3474], ["H", 0.6667, 0.1667, 0.3474], ["H", 0.8333, 0.5, 0.3474], ["H", 0.0, 0.8333, 0.3474], ["H", 1.0, 0.3333, 0.3474], ["Ga", 0.0021, 0.5016, 0.9956], ["Ga", 0.1674, 0.8336, 0.9989], ["Ga", 0.0001, 0.9989, 0.0051], ["Ga", 0.1815, 0.3271, 0.0], ["Ga", 0.3329, 0.672, 0.9973], ["Ga", 0.3255, 0.1732, 0.0018], ["Ga", 0.513, 0.5023, 0.002], ["Ga", 0.6797, 0.8401, 0.9988], ["Ga", 0.5064, 0.0108, 0.9999], ["Ga", 0.6662, 0.3478, 0.0035], ["Ga", 0.832, 0.6645, 0.9979], ["Ga", 0.8363, 0.172, 0.9996], ["N", 0.1678, 0.6671, 0.013], ["N", 0.3346, 0.0061, 0.012], ["N", 0.1613, 0.1626, 0.0181], ["N", 0.3413, 0.506, 0.0108], ["N", 0.5059, 0.8381, 0.0106], ["N", 0.4938, 0.3288, 0.0167], ["N", 0.6726, 0.6755, 0.0148], ["N", 0.834, 0.0063, 0.0149], ["N", 0.6722, 0.1788, 0.0141], ["N", 0.8397, 0.5047, 0.0139], ["N", 0.0017, 0.8295, 0.0147], ["N", 0.0116, 0.3363, 0.0105], ["Ga", 0.1661, 0.6663, 0.0554], ["Ga", 0.3329, 0.0005, 0.0557], ["Ga", 0.1662, 0.1665, 0.0588], ["Ga", 0.3344, 0.5014, 0.0555], ["Ga", 0.5011, 0.8334, 0.0551], ["Ga", 0.4991, 0.3323, 0.0581], ["Ga", 0.6688, 0.6688, 0.0566], ["Ga", 0.8325, 0.0006, 0.0569], ["Ga", 0.6677, 0.1682, 0.0565], ["Ga", 0.8357, 0.502, 0.0561], ["Ga", 0.0003, 0.8314, 0.0565], ["Ga", 0.0017, 0.3343, 0.0548], ["N", 0.0, 0.5, 0.0702], ["N", 0.1667, 0.8333, 0.0702], ["N", 0.0, 0.0, 0.0702], ["N", 0.1667, 0.3333, 0.0702], ["N", 0.3333, 0.6667, 0.0702], ["N", 0.3333, 0.1667, 0.0702], ["N", 0.5, 0.5, 0.0702], ["N", 0.6667, 0.8333, 0.0702], ["N", 0.5, 0.0, 0.0702], ["N", 0.6667, 0.3333, 0.0702], ["N", 0.8333, 0.6667, 0.0702], ["N", 0.8333, 0.1667, 0.0702], ["Ga", 0.0, 0.5, 0.1127], ["Ga", 0.1667, 0.8333, 0.1127], ["Ga", 0.0, 0.0, 0.1127], ["Ga", 0.1667, 0.3333, 0.1127], ["Ga", 0.3333, 0.6667, 0.1127], ["Ga", 0.3333, 0.1667, 0.1127], ["Ga", 0.5, 0.5, 0.1127], ["Ga", 0.6667, 0.8333, 0.1127], ["Ga", 0.5, 0.0, 0.1127], ["Ga", 0.6667, 0.3333, 0.1127], ["Ga", 0.8333, 0.6667, 0.1127], ["Ga", 0.8333, 0.1667, 0.1127], ["N", 0.1667, 0.6667, 0.1266], ["N", 0.3333, 1.0, 0.1266], ["N", 0.1667, 0.1667, 0.1266], ["N", 0.3333, 0.5, 0.1266], ["N", 0.5, 0.8333, 0.1266], ["N", 0.5, 0.3333, 0.1266], ["N", 0.6667, 0.6667, 0.1266], ["N", 0.8333, 1.0, 0.1266], ["N", 0.6667, 0.1667, 0.1266], ["N", 0.8333, 0.5, 0.1266], ["N", 0.0, 0.8333, 0.1266], ["N", 1.0, 0.3333, 0.1266], ["Ga", 0.1667, 0.6667, 0.1691], ["Ga", 0.3333, 1.0, 0.1691], ["Ga", 0.1667, 0.1667, 0.1691], ["Ga", 0.3333, 0.5, 0.1691], ["Ga", 0.5, 0.8333, 0.1691], ["Ga", 0.5, 0.3333, 0.1691], ["Ga", 0.6667, 0.6667, 0.1691], ["Ga", 0.8333, 1.0, 0.1691], ["Ga", 0.6667, 0.1667, 0.1691], ["Ga", 0.8333, 0.5, 0.1691], ["Ga", 0.0, 0.8333, 0.1691], ["Ga", 1.0, 0.3333, 0.1691], ["N", 0.0, 0.5, 0.183], ["N", 0.1667, 0.8333, 0.183], ["N", 0.0, 0.0, 0.183], ["N", 0.1667, 0.3333, 0.183], ["N", 0.3333, 0.6667, 0.183], ["N", 0.3333, 0.1667, 0.183], ["N", 0.5, 0.5, 0.183], ["N", 0.6667, 0.8333, 0.183], ["N", 0.5, 0.0, 0.183], ["N", 0.6667, 0.3333, 0.183], ["N", 0.8333, 0.6667, 0.183], ["N", 0.8333, 0.1667, 0.183], ["Ga", 0.0, 0.5, 0.2254], ["Ga", 0.1667, 0.8333, 0.2254], ["Ga", 0.0, 0.0, 0.2254], ["Ga", 0.1667, 0.3333, 0.2254], ["Ga", 0.3333, 0.6667, 0.2254], ["Ga", 0.3333, 0.1667, 0.2254], ["Ga", 0.5, 0.5, 0.2254], ["Ga", 0.6667, 0.8333, 0.2254], ["Ga", 0.5, 0.0, 0.2254], ["Ga", 0.6667, 0.3333, 0.2254], ["Ga", 0.8333, 0.6667, 0.2254], ["Ga", 0.8333, 0.1667, 0.2254], ["N", 0.1667, 0.6667, 0.2393], ["N", 0.3333, 1.0, 0.2393], ["N", 0.1667, 0.1667, 0.2393], ["N", 0.3333, 0.5, 0.2393], ["N", 0.5, 0.8333, 0.2393], ["N", 0.5, 0.3333, 0.2393], ["N", 0.6667, 0.6667, 0.2393], ["N", 0.8333, 1.0, 0.2393], ["N", 0.6667, 0.1667, 0.2393], ["N", 0.8333, 0.5, 0.2393], ["N", 0.0, 0.8333, 0.2393], ["N", 1.0, 0.3333, 0.2393], ["H", 0.3333, 1.0, 0.2615], ["H", 0.1667, 0.1667, 0.2615], ["H", 0.3333, 0.5, 0.2615], ["H", 0.5, 0.8333, 0.2615], ["H", 0.6667, 0.6667, 0.2615], ["H", 0.6667, 0.1667, 0.2615], ["H", 0.8333, 0.5, 0.2615], ["H", 0.0, 0.8333, 0.2615], ["H", 1.0, 0.3333, 0.2615], ["O", 0.9951, 0.3967, 0.8412], ["P", 0.6709, 0.0875, 0.9416], ["O", 0.2936, 0.9305, 0.6982], ["O", 0.3931, 0.4774, 0.9314], ["O", 0.024, 0.7006, 0.6897], ["O", 0.6478, 0.953, 0.9271], ["O", 0.927, 0.6453, 0.894], ["O", 0.1894, 0.9311, 0.8865], ["P", 0.1984, 0.322, 0.7154], ["O", 0.4026, 0.7506, 0.768], ["O", 0.0145, 0.9949, 0.9655], ["O", 0.8088, 0.9957, 0.6879], ["Al", 0.1228, 0.8603, 0.7182], ["O", 0.9438, 0.4568, 0.6471], ["P", 0.5283, 0.8104, 0.7473], ["O", 0.7496, 0.9565, 0.8348], ["O", 0.7057, 0.6038, 0.7944], ["Al", 0.1202, 0.6189, 0.7049], ["O", 0.975, 0.5008, 0.9579], ["Al", 0.7045, 0.0651, 0.8524], ["Al", 0.1894, 0.1246, 0.7568], ["O", 0.9464, 0.9398, 0.6456], ["O", 0.6572, 0.3982, 0.8699], ["Al", 0.818, 0.3081, 0.712], ["O", 0.2059, 0.1845, 0.9074], ["P", 0.8951, 0.8652, 0.9501], ["O", 0.4773, 0.6923, 0.8989], ["Al", 0.545, 0.2403, 0.8446], ["Al", 0.8837, 0.5433, 0.6709], ["Al", 0.9599, 0.8995, 0.7695], ["O", 0.414, 0.9349, 0.6489], ["Al", 0.9443, 0.5282, 0.9217], ["Al", 0.3286, 0.2876, 0.9342], ["O", 0.0188, 0.7085, 0.8399], ["O", 0.454, 0.054, 0.7652], ["Al", 0.3372, 0.2913, 0.8142], ["O", 0.3066, 0.4552, 0.7003], ["O", 0.0518, 0.9487, 0.693], ["O", 0.1518, 0.7141, 0.7374], ["O", 0.1218, 0.3402, 0.8762], ["O", 0.8392, 0.2109, 0.7394], ["Al", 0.4113, 0.8582, 0.6887], ["O", 0.1771, 0.4357, 0.6479], ["O", 0.6272, 0.3414, 0.6474], ["O", 0.4919, 0.3351, 0.6923], ["O", 0.0824, 0.2311, 0.6923], ["O", 0.4776, 0.1545, 0.8799], ["Al", 0.8273, 0.3282, 0.8108], ["O", 0.6325, 0.9637, 0.7533], ["O", 0.0077, 0.4381, 0.6994], ["Al", 0.9818, 0.0568, 0.6756], ["O", 0.7803, 0.7009, 0.8515], ["O", 0.5436, 0.0553, 0.9612], ["Al", 0.6964, 0.6461, 0.7586], ["Al", 0.757, 0.579, 0.8792], ["O", 0.251, 0.3851, 0.8079], ["O", 0.1661, 0.6012, 0.8009], ["P", 0.7212, 0.0525, 0.6745], ["O", 0.4427, 0.6706, 0.6433], ["O", 0.1278, 0.9472, 0.7506], ["O", 0.5201, 0.3347, 0.814], ["Al", 0.3696, 0.9784, 0.8668], ["O", 0.6798, 0.1858, 0.9181], ["Al", 0.8546, 0.6635, 0.8197], ["O", 0.6278, 0.5858, 0.9082], ["Al", 0.5143, 0.8642, 0.9019], ["O", 0.6353, 0.2253, 0.7234], ["O", 0.7541, 0.4429, 0.9224], ["O", 0.1375, 0.6742, 0.9165], ["O", 0.8903, 0.7263, 0.959], ["O", 0.7517, 0.8424, 0.9608], ["O", 0.4939, 0.3068, 0.9284], ["Al", 0.3207, 0.5585, 0.6689], ["O", 0.4528, 0.4289, 0.6469], ["O", 0.9753, 0.191, 0.6426], ["O", 0.5931, 0.7178, 0.7502], ["Al", 0.2387, 0.7296, 0.7711], ["P", 0.2534, 0.7646, 0.9385], ["Al", 0.3054, 0.9935, 0.6628], ["Al", 0.8612, 0.8929, 0.8407], ["O", 0.6376, 0.4911, 0.9747], ["O", 0.3661, 0.172, 0.6504], ["O", 0.1525, 0.8844, 0.644], ["O", 0.2662, 0.6759, 0.6823], ["O", 0.2918, 0.2175, 0.8478], ["O", 0.8097, 0.2174, 0.6776], ["P", 0.4708, 0.5551, 0.9035], ["Al", 0.2461, 0.289, 0.8745], ["O", 0.4097, 0.0594, 0.8309], ["O", 0.8612, 0.7648, 0.746], ["O", 0.2844, 0.2683, 0.9709], ["O", 0.6946, 0.2072, 0.8353], ["O", 0.9318, 0.8961, 0.9182], ["P", 0.9801, 0.3302, 0.8726], ["Al", 0.3549, 0.0353, 0.7948], ["O", 0.9241, 0.8505, 0.8063], ["O", 0.8603, 0.1811, 0.8731], ["O", 0.466, 0.7853, 0.7165], ["O", 0.6961, 0.015, 0.6415], ["Al", 0.6188, 0.3708, 0.7193], ["O", 0.9662, 0.3091, 0.7921], ["Al", 0.9734, 0.2252, 0.7604], ["O", 0.5388, 0.9592, 0.8705], ["Al", 0.9948, 0.8243, 0.6637], ["O", 0.5862, 0.0077, 0.6896], ["O", 0.706, 0.2824, 0.7801], ["O", 0.9956, 0.9995, 0.8635], ["Al", 0.6644, 0.4219, 0.7894], ["O", 0.2066, 0.8444, 0.9589], ["O", 0.9626, 0.4188, 0.8951], ["Al", 0.6085, 0.283, 0.9023], ["Al", 0.0815, 0.0036, 0.8942], ["P", 0.4905, 0.3246, 0.6598], ["O", 0.284, 0.1529, 0.7881], ["O", 0.8272, 0.4889, 0.8115], ["Al", 0.1225, 0.4271, 0.8112], ["O", 0.3727, 0.8668, 0.9188], ["O", 0.8054, 0.1478, 0.96], ["O", 0.0125, 0.0868, 0.7644], ["O", 0.4056, 0.4557, 0.8784], ["Al", 0.0043, 0.3417, 0.6654], ["Al", 0.0947, 0.7498, 0.8776], ["Al", 0.6297, 0.1316, 0.7557], ["O", 0.7815, 0.4512, 0.7002], ["O", 0.6237, 0.4614, 0.7501], ["Al", 0.634, 0.4761, 0.9378], ["O", 0.2306, 0.8505, 0.7951], ["O", 0.3056, 0.6819, 0.957], ["Al", 0.1728, 0.7341, 0.8249], ["O", 0.2598, 0.7858, 0.8582], ["O", 0.2614, 0.2344, 0.7265], ["O", 0.857, 0.6609, 0.6488], ["O", 0.1311, 0.3521, 0.7412]]}, "structure_after_r2scan": {"lattice_angstrom": [[9.567, 5.524, 0.0], [-9.567, 5.524, 0.0], [0.0, 0.0, 46.083]], "sites_fractional": [["Ga", 0.993, 0.4942, 0.6081], ["Ga", 0.1659, 0.8329, 0.6061], ["Ga", 0.9936, 0.9925, 0.6077], ["Ga", 0.1522, 0.3317, 0.612], ["Ga", 0.3426, 0.6638, 0.61], ["Ga", 0.3316, 0.1659, 0.605], ["Ga", 0.4906, 0.4984, 0.6084], ["Ga", 0.6618, 0.8401, 0.6097], ["Ga", 0.4962, 0.9924, 0.612], ["Ga", 0.6632, 0.3305, 0.6071], ["Ga", 0.8311, 0.6641, 0.6085], ["Ga", 0.8394, 0.1564, 0.611], ["N", 0.1685, 0.6636, 0.5972], ["N", 0.3349, 0.0009, 0.5942], ["N", 0.1627, 0.166, 0.5969], ["N", 0.3252, 0.4916, 0.5942], ["N", 0.4983, 0.8346, 0.5943], ["N", 0.4978, 0.3332, 0.5935], ["N", 0.6629, 0.668, 0.5979], ["N", 0.831, 0.9935, 0.5933], ["N", 0.6666, 0.1625, 0.5979], ["N", 0.8278, 0.4981, 0.5942], ["N", 0.9962, 0.8273, 0.5933], ["N", 0.9939, 0.3319, 0.5937], ["Ga", 0.1674, 0.6654, 0.5534], ["Ga", 0.3347, 0.0001, 0.5521], ["Ga", 0.1655, 0.1678, 0.5531], ["Ga", 0.3315, 0.4985, 0.5527], ["Ga", 0.4998, 0.8339, 0.5525], ["Ga", 0.5002, 0.334, 0.5517], ["Ga", 0.6663, 0.6676, 0.5534], ["Ga", 0.8328, 0.9996, 0.552], ["Ga", 0.667, 0.1651, 0.554], ["Ga", 0.833, 0.5, 0.5521], ["Ga", 0.9991, 0.8327, 0.5518], ["Ga", 0.9995, 0.3328, 0.5525], ["N", 0.0, 0.5, 0.5386], ["N", 0.1667, 0.8333, 0.5386], ["N", 0.0, 0.0, 0.5386], ["N", 0.1667, 0.3333, 0.5386], ["N", 0.3333, 0.6667, 0.5386], ["N", 0.3333, 0.1667, 0.5386], ["N", 0.5, 0.5, 0.5386], ["N", 0.6667, 0.8333, 0.5386], ["N", 0.5, 0.0, 0.5386], ["N", 0.6667, 0.3333, 0.5386], ["N", 0.8333, 0.6667, 0.5386], ["N", 0.8333, 0.1667, 0.5386], ["Ga", 0.0, 0.5, 0.4961], ["Ga", 0.1667, 0.8333, 0.4961], ["Ga", 0.0, 0.0, 0.4961], ["Ga", 0.1667, 0.3333, 0.4961], ["Ga", 0.3333, 0.6667, 0.4961], ["Ga", 0.3333, 0.1667, 0.4961], ["Ga", 0.5, 0.5, 0.4961], ["Ga", 0.6667, 0.8333, 0.4961], ["Ga", 0.5, 0.0, 0.4961], ["Ga", 0.6667, 0.3333, 0.4961], ["Ga", 0.8333, 0.6667, 0.4961], ["Ga", 0.8333, 0.1667, 0.4961], ["N", 0.1667, 0.6667, 0.4822], ["N", 0.3333, 1.0, 0.4822], ["N", 0.1667, 0.1667, 0.4822], ["N", 0.3333, 0.5, 0.4822], ["N", 0.5, 0.8333, 0.4822], ["N", 0.5, 0.3333, 0.4822], ["N", 0.6667, 0.6667, 0.4822], ["N", 0.8333, 1.0, 0.4822], ["N", 0.6667, 0.1667, 0.4822], ["N", 0.8333, 0.5, 0.4822], ["N", 0.0, 0.8333, 0.4822], ["N", 1.0, 0.3333, 0.4822], ["Ga", 0.1667, 0.6667, 0.4398], ["Ga", 0.3333, 1.0, 0.4398], ["Ga", 0.1667, 0.1667, 0.4398], ["Ga", 0.3333, 0.5, 0.4398], ["Ga", 0.5, 0.8333, 0.4398], ["Ga", 0.5, 0.3333, 0.4398], ["Ga", 0.6667, 0.6667, 0.4398], ["Ga", 0.8333, 1.0, 0.4398], ["Ga", 0.6667, 0.1667, 0.4398], ["Ga", 0.8333, 0.5, 0.4398], ["Ga", 0.0, 0.8333, 0.4398], ["Ga", 1.0, 0.3333, 0.4398], ["N", 0.0, 0.5, 0.4259], ["N", 0.1667, 0.8333, 0.4259], ["N", 0.0, 0.0, 0.4259], ["N", 0.1667, 0.3333, 0.4259], ["N", 0.3333, 0.6667, 0.4259], ["N", 0.3333, 0.1667, 0.4259], ["N", 0.5, 0.5, 0.4259], ["N", 0.6667, 0.8333, 0.4259], ["N", 0.5, 0.0, 0.4259], ["N", 0.6667, 0.3333, 0.4259], ["N", 0.8333, 0.6667, 0.4259], ["N", 0.8333, 0.1667, 0.4259], ["Ga", 0.0, 0.5, 0.3834], ["Ga", 0.1667, 0.8333, 0.3834], ["Ga", 0.0, 0.0, 0.3834], ["Ga", 0.1667, 0.3333, 0.3834], ["Ga", 0.3333, 0.6667, 0.3834], ["Ga", 0.3333, 0.1667, 0.3834], ["Ga", 0.5, 0.5, 0.3834], ["Ga", 0.6667, 0.8333, 0.3834], ["Ga", 0.5, 0.0, 0.3834], ["Ga", 0.6667, 0.3333, 0.3834], ["Ga", 0.8333, 0.6667, 0.3834], ["Ga", 0.8333, 0.1667, 0.3834], ["N", 0.1667, 0.6667, 0.3695], ["N", 0.3333, 1.0, 0.3695], ["N", 0.1667, 0.1667, 0.3695], ["N", 0.3333, 0.5, 0.3695], ["N", 0.5, 0.8333, 0.3695], ["N", 0.5, 0.3333, 0.3695], ["N", 0.6667, 0.6667, 0.3695], ["N", 0.8333, 1.0, 0.3695], ["N", 0.6667, 0.1667, 0.3695], ["N", 0.8333, 0.5, 0.3695], ["N", 0.0, 0.8333, 0.3695], ["N", 1.0, 0.3333, 0.3695], ["H", 0.3333, 1.0, 0.3474], ["H", 0.1667, 0.1667, 0.3474], ["H", 0.3333, 0.5, 0.3474], ["H", 0.5, 0.8333, 0.3474], ["H", 0.6667, 0.6667, 0.3474], ["H", 0.6667, 0.1667, 0.3474], ["H", 0.8333, 0.5, 0.3474], ["H", 0.0, 0.8333, 0.3474], ["H", 1.0, 0.3333, 0.3474], ["Ga", 0.0008, 0.4999, 0.9957], ["Ga", 0.1683, 0.8326, 0.9989], ["Ga", 0.0006, 0.9987, 0.0047], ["Ga", 0.1811, 0.3259, 0.9997], ["Ga", 0.3326, 0.6704, 0.9974], ["Ga", 0.326, 0.1722, 0.0017], ["Ga", 0.5129, 0.4998, 0.0016], ["Ga", 0.6794, 0.8382, 0.9989], ["Ga", 0.507, 0.0099, 0.9999], ["Ga", 0.6662, 0.3481, 0.0025], ["Ga", 0.834, 0.6648, 0.9981], ["Ga", 0.8356, 0.1707, 0.9993], ["N", 0.1675, 0.6658, 0.0131], ["N", 0.3353, 0.005, 0.0121], ["N", 0.1616, 0.1618, 0.0181], ["N", 0.3417, 0.5048, 0.0108], ["N", 0.5058, 0.837, 0.0109], ["N", 0.4939, 0.3277, 0.0169], ["N", 0.6728, 0.6731, 0.0147], ["N", 0.8342, 0.0053, 0.0149], ["N", 0.6727, 0.1792, 0.0138], ["N", 0.8394, 0.5043, 0.0141], ["N", 0.0034, 0.8302, 0.0147], ["N", 0.011, 0.3349, 0.0106], ["Ga", 0.1659, 0.666, 0.0553], ["Ga", 0.333, 0.0006, 0.0555], ["Ga", 0.1661, 0.1664, 0.0586], ["Ga", 0.3345, 0.5012, 0.0553], ["Ga", 0.501, 0.8333, 0.055], ["Ga", 0.4992, 0.3321, 0.058], ["Ga", 0.6687, 0.6684, 0.0564], ["Ga", 0.8327, 0.0007, 0.0567], ["Ga", 0.6678, 0.1688, 0.0562], ["Ga", 0.8354, 0.5018, 0.056], ["Ga", 0.0005, 0.8316, 0.0564], ["Ga", 0.0017, 0.3341, 0.0546], ["N", 0.0, 0.5, 0.0702], ["N", 0.1667, 0.8333, 0.0702], ["N", 0.0, 0.0, 0.0702], ["N", 0.1667, 0.3333, 0.0702], ["N", 0.3333, 0.6667, 0.0702], ["N", 0.3333, 0.1667, 0.0702], ["N", 0.5, 0.5, 0.0702], ["N", 0.6667, 0.8333, 0.0702], ["N", 0.5, 0.0, 0.0702], ["N", 0.6667, 0.3333, 0.0702], ["N", 0.8333, 0.6667, 0.0702], ["N", 0.8333, 0.1667, 0.0702], ["Ga", 0.0, 0.5, 0.1127], ["Ga", 0.1667, 0.8333, 0.1127], ["Ga", 0.0, 0.0, 0.1127], ["Ga", 0.1667, 0.3333, 0.1127], ["Ga", 0.3333, 0.6667, 0.1127], ["Ga", 0.3333, 0.1667, 0.1127], ["Ga", 0.5, 0.5, 0.1127], ["Ga", 0.6667, 0.8333, 0.1127], ["Ga", 0.5, 0.0, 0.1127], ["Ga", 0.6667, 0.3333, 0.1127], ["Ga", 0.8333, 0.6667, 0.1127], ["Ga", 0.8333, 0.1667, 0.1127], ["N", 0.1667, 0.6667, 0.1266], ["N", 0.3333, 1.0, 0.1266], ["N", 0.1667, 0.1667, 0.1266], ["N", 0.3333, 0.5, 0.1266], ["N", 0.5, 0.8333, 0.1266], ["N", 0.5, 0.3333, 0.1266], ["N", 0.6667, 0.6667, 0.1266], ["N", 0.8333, 1.0, 0.1266], ["N", 0.6667, 0.1667, 0.1266], ["N", 0.8333, 0.5, 0.1266], ["N", 0.0, 0.8333, 0.1266], ["N", 1.0, 0.3333, 0.1266], ["Ga", 0.1667, 0.6667, 0.1691], ["Ga", 0.3333, 1.0, 0.1691], ["Ga", 0.1667, 0.1667, 0.1691], ["Ga", 0.3333, 0.5, 0.1691], ["Ga", 0.5, 0.8333, 0.1691], ["Ga", 0.5, 0.3333, 0.1691], ["Ga", 0.6667, 0.6667, 0.1691], ["Ga", 0.8333, 1.0, 0.1691], ["Ga", 0.6667, 0.1667, 0.1691], ["Ga", 0.8333, 0.5, 0.1691], ["Ga", 0.0, 0.8333, 0.1691], ["Ga", 1.0, 0.3333, 0.1691], ["N", 0.0, 0.5, 0.183], ["N", 0.1667, 0.8333, 0.183], ["N", 0.0, 0.0, 0.183], ["N", 0.1667, 0.3333, 0.183], ["N", 0.3333, 0.6667, 0.183], ["N", 0.3333, 0.1667, 0.183], ["N", 0.5, 0.5, 0.183], ["N", 0.6667, 0.8333, 0.183], ["N", 0.5, 0.0, 0.183], ["N", 0.6667, 0.3333, 0.183], ["N", 0.8333, 0.6667, 0.183], ["N", 0.8333, 0.1667, 0.183], ["Ga", 0.0, 0.5, 0.2254], ["Ga", 0.1667, 0.8333, 0.2254], ["Ga", 0.0, 0.0, 0.2254], ["Ga", 0.1667, 0.3333, 0.2254], ["Ga", 0.3333, 0.6667, 0.2254], ["Ga", 0.3333, 0.1667, 0.2254], ["Ga", 0.5, 0.5, 0.2254], ["Ga", 0.6667, 0.8333, 0.2254], ["Ga", 0.5, 0.0, 0.2254], ["Ga", 0.6667, 0.3333, 0.2254], ["Ga", 0.8333, 0.6667, 0.2254], ["Ga", 0.8333, 0.1667, 0.2254], ["N", 0.1667, 0.6667, 0.2393], ["N", 0.3333, 1.0, 0.2393], ["N", 0.1667, 0.1667, 0.2393], ["N", 0.3333, 0.5, 0.2393], ["N", 0.5, 0.8333, 0.2393], ["N", 0.5, 0.3333, 0.2393], ["N", 0.6667, 0.6667, 0.2393], ["N", 0.8333, 1.0, 0.2393], ["N", 0.6667, 0.1667, 0.2393], ["N", 0.8333, 0.5, 0.2393], ["N", 0.0, 0.8333, 0.2393], ["N", 1.0, 0.3333, 0.2393], ["H", 0.3333, 1.0, 0.2615], ["H", 0.1667, 0.1667, 0.2615], ["H", 0.3333, 0.5, 0.2615], ["H", 0.5, 0.8333, 0.2615], ["H", 0.6667, 0.6667, 0.2615], ["H", 0.6667, 0.1667, 0.2615], ["H", 0.8333, 0.5, 0.2615], ["H", 0.0, 0.8333, 0.2615], ["H", 1.0, 0.3333, 0.2615], ["O", 0.9842, 0.3865, 0.8411], ["P", 0.669, 0.0821, 0.9415], ["O", 0.2948, 0.9275, 0.6985], ["O", 0.3936, 0.4725, 0.9324], ["O", 0.0221, 0.6922, 0.69], ["O", 0.6458, 0.948, 0.9268], ["O", 0.9213, 0.6364, 0.894], ["O", 0.183, 0.9229, 0.8869], ["P", 0.1959, 0.3165, 0.7157], ["O", 0.3991, 0.7492, 0.7734], ["O", 0.0116, 0.9926, 0.9652], ["O", 0.8158, 0.9867, 0.6885], ["Al", 0.1261, 0.8548, 0.7187], ["O", 0.9383, 0.4483, 0.6468], ["P", 0.5162, 0.805, 0.7507], ["O", 0.745, 0.9501, 0.8341], ["O", 0.6969, 0.5959, 0.7945], ["Al", 0.1169, 0.6091, 0.7051], ["O", 0.9663, 0.493, 0.9582], ["Al", 0.6959, 0.0562, 0.8514], ["Al", 0.1817, 0.1155, 0.7573], ["O", 0.9557, 0.9393, 0.6459], ["O", 0.6483, 0.3902, 0.8696], ["Al", 0.8084, 0.2936, 0.7111], ["O", 0.2015, 0.1787, 0.9072], ["P", 0.8921, 0.8623, 0.95], ["O", 0.4761, 0.6883, 0.9003], ["Al", 0.5307, 0.2308, 0.8445], ["Al", 0.8812, 0.5359, 0.6711], ["Al", 0.9502, 0.8907, 0.7692], ["O", 0.4216, 0.9414, 0.6494], ["Al", 0.9394, 0.5194, 0.9215], ["Al", 0.3251, 0.2807, 0.9339], ["O", 0.0096, 0.6988, 0.8401], ["O", 0.4401, 0.0461, 0.7651], ["Al", 0.3302, 0.283, 0.8142], ["O", 0.304, 0.45, 0.7005], ["O", 0.0563, 0.9422, 0.6933], ["O", 0.1492, 0.7056, 0.7375], ["O", 0.1118, 0.3247, 0.8749], ["O", 0.8338, 0.201, 0.7382], ["Al", 0.4074, 0.8512, 0.6904], ["O", 0.1743, 0.4306, 0.648], ["O", 0.6239, 0.3376, 0.6474], ["O", 0.4875, 0.3284, 0.6922], ["O", 0.0836, 0.2252, 0.6919], ["O", 0.4733, 0.1435, 0.8799], ["Al", 0.8165, 0.3184, 0.8101], ["O", 0.6242, 0.9585, 0.7556], ["O", 0.0022, 0.4289, 0.6986], ["Al", 0.9882, 0.0497, 0.6766], ["O", 0.7744, 0.6945, 0.8515], ["O", 0.5421, 0.0496, 0.9612], ["Al", 0.6844, 0.6388, 0.7589], ["Al", 0.7519, 0.5711, 0.8787], ["O", 0.2389, 0.3719, 0.8087], ["O", 0.1547, 0.5888, 0.8011], ["P", 0.7225, 0.0352, 0.6746], ["O", 0.4405, 0.6659, 0.6435], ["O", 0.1191, 0.9379, 0.7506], ["O", 0.5122, 0.3255, 0.8128], ["Al", 0.3639, 0.9683, 0.8667], ["O", 0.678, 0.1815, 0.9183], ["Al", 0.8468, 0.6555, 0.8194], ["O", 0.6239, 0.5786, 0.908], ["Al", 0.5111, 0.8594, 0.9019], ["O", 0.625, 0.2122, 0.7225], ["O", 0.7495, 0.4349, 0.9219], ["O", 0.1322, 0.6672, 0.9172], ["O", 0.8884, 0.7244, 0.9592], ["O", 0.7489, 0.8392, 0.9609], ["O", 0.4893, 0.2982, 0.928], ["Al", 0.3175, 0.5527, 0.6688], ["O", 0.4509, 0.4264, 0.6471], ["O", 0.9728, 0.188, 0.6418], ["O", 0.5785, 0.7095, 0.7514], ["Al", 0.2303, 0.7188, 0.772], ["P", 0.2495, 0.7588, 0.9386], ["Al", 0.3065, 0.9905, 0.6631], ["Al", 0.8568, 0.8871, 0.8404], ["O", 0.6347, 0.483, 0.9743], ["O", 0.362, 0.1686, 0.6501], ["O", 0.155, 0.8749, 0.6445], ["O", 0.264, 0.6707, 0.6823], ["O", 0.3031, 0.2187, 0.8487], ["O", 0.8023, 0.2012, 0.6769], ["P", 0.4675, 0.5501, 0.9042], ["Al", 0.2425, 0.283, 0.8743], ["O", 0.3995, 0.048, 0.8309], ["O", 0.847, 0.7585, 0.7459], ["O", 0.284, 0.2647, 0.9708], ["O", 0.684, 0.1973, 0.8345], ["O", 0.9265, 0.8917, 0.918], ["P", 0.9716, 0.3194, 0.8722], ["Al", 0.3418, 0.0229, 0.7951], ["O", 0.9178, 0.8426, 0.806], ["O", 0.8485, 0.1723, 0.8731], ["O", 0.4403, 0.7788, 0.7214], ["O", 0.6967, 0.9922, 0.6419], ["Al", 0.614, 0.3621, 0.7193], ["O", 0.9562, 0.2993, 0.7916], ["Al", 0.9654, 0.2166, 0.7599], ["O", 0.5324, 0.9488, 0.87], ["Al", 0.9974, 0.8179, 0.664], ["O", 0.5881, 0.982, 0.6904], ["O", 0.6978, 0.2751, 0.779], ["O", 0.9932, 0.9941, 0.8629], ["Al", 0.6577, 0.4153, 0.7888], ["O", 0.2046, 0.8401, 0.9591], ["O", 0.9621, 0.4102, 0.8955], ["Al", 0.6037, 0.2743, 0.9017], ["Al", 0.0768, 0.9973, 0.8939], ["P", 0.4874, 0.3208, 0.6598], ["O", 0.2701, 0.1399, 0.7892], ["O", 0.8199, 0.4808, 0.8109], ["Al", 0.1107, 0.4149, 0.8113], ["O", 0.3691, 0.8603, 0.9189], ["O", 0.8032, 0.1417, 0.96], ["O", 0.005, 0.0788, 0.7638], ["O", 0.3967, 0.4523, 0.8792], ["Al", 0.0002, 0.3339, 0.665], ["Al", 0.0873, 0.7426, 0.8774], ["Al", 0.6157, 0.1224, 0.756], ["O", 0.7756, 0.4396, 0.6998], ["O", 0.6168, 0.4548, 0.7496], ["Al", 0.6294, 0.467, 0.9374], ["O", 0.2172, 0.8385, 0.7953], ["O", 0.3008, 0.6759, 0.9574], ["Al", 0.1627, 0.7225, 0.8251], ["O", 0.251, 0.7758, 0.8584], ["O", 0.2582, 0.2295, 0.7275], ["O", 0.858, 0.6566, 0.649], ["O", 0.1251, 0.3456, 0.741]]}, "definitions": "The barrier for holes is the channel's valence edge less the insulator's, and that for electrons is the insulator's conduction edge less the channel's. By our own rule, the glass's valence edge passes over one filled level for every 20 anions, which in oxides usually puts it 0.2 to 0.7 eV under the highest, and with nitrogen can put it further. Its conduction edge passes over up to as many empty levels that are spread over fewer than ten atoms.", "run_times": ["r²SCAN and HSE06 on the channel's crystal (4 atoms): 11 s on 16 vCPUs (Intel Xeon).", "melt, quench and vibrations of the glass with PET-MAD, 6 runs (119 atoms): 1,137 to 1,260 s each on 4 vCPUs (Intel Xeon).", "r²SCAN relaxation of the glass in the DFT code, 6 runs (119 atoms): 108 to 383 s each on 16 vCPUs (AMD EPYC, Intel Xeon).", "levels of the glass in the DFT code, once with HSE06 and twice with dielectric-dependent PBE0, 6 runs (119 atoms): 293 to 445 s each on 16 vCPUs (AMD EPYC).", "melt and quench of the insulator on the channel with PET-MAD, 10 runs (301 atoms): 725 to 1,901 s each on 16 vCPUs (AMD EPYC, Intel Xeon).", "r²SCAN relaxation of the stack in the DFT code, 10 runs (391 atoms): 341 to 1,658 s each on 16 vCPUs (AMD EPYC, Intel Xeon)."]}